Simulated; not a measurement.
{"title": "On Cu(111) with an adatom, one Cu atom takes 2 Cl and then 2 N₂H₄", "sort": "ligands on a metal's adatom", "process": "A model of a step in thermal atomic layer etching. Materials and reagents are varied systematically, so this pair needn't be a known or workable etch.", "surface": "Cu(111) with an adatom. The reacting atom is the added Cu. It starts with 3 Cu as neighbours.", "notation": "Each energy is that of its equation's right side less the left, so it's negative where energy is released. What isn't in square brackets is a gas.", "series": [{"series": "On metals with an adatom, a metal atom takes 2 Cl and then 2 N₂H₄", "what_changes": "the surface", "here": "Cu(111) with an adatom"}, {"series": "On a face-centred cubic metal's (111) face with an adatom, a metal atom takes 2 Cl and then 2 N₂H₄", "what_changes": "the metal", "here": "Cu"}, {"series": "On Cu(111) with an adatom, one Cu atom takes 2 Cl and then 2 of a neutral base", "what_changes": "the ligand", "here": "N₂H₄"}, {"series": "On Cu(111) with an adatom, one Cu atom takes 2 Cl and then one N₂H₄ after another", "what_changes": "their number", "here": 2}], "method": {"slab": "The slab was cut from the crystal at r²SCAN+rVV10's lattice, with 3 atomic layers, of which the lowest is held at the bulk's places. One further atom sits where the crystal would go on. For this record DFT relaxed all but the 25 held atoms of the slab's 76 (Cu₇₆), in a periodic cell of 12.59 by 12.59 Å at 60° (1.37 nm²) that is 25 Å high.", "dft": "Plane-wave PAW DFT in our DFT code, with a cutoff of 570 eV (around which the plane waves fade out), a 3×3 mesh of k-points centred on Γ, Gaussian smearing of 0.1 eV and a dipole correction. Each gas is one molecule in a box, at the same cutoff. Structures were converged on r²SCAN+rVV10's own forces, to 0.03 eV/Å unless a doubt says otherwise, by our optimiser, in which a learned potential only chooses the next point. Each energy is then a single point with a search for lower electronic states, magnetic ones included. The values in rev-vdW-DF2 and RPBE are such single points on r²SCAN+rVV10's structures, and not those methods' own minima or saddles. RPBE has no dispersion term, so can put a state that dispersion binds, as it does a large adsorbed molecule, far too high.", "search": "Each changed surface was searched with the potential PET-MAD-S 1.6, learned from r²SCAN without spin, with D3(BJ) added, in 144 relaxations from random starts, short hot dynamics and ligands placed anew. The lowest forms were then annealed and ranked again by a second learned potential, for further starts. Only forms in which every ligand is whole and bonded to the reacting atom, and no other metal atom has moved by over 1.6 Å, were counted. Each ligand also had to be no more than 0.3 Å further from the adatom than from the terrace. Molecules' shapes and spins were searched with the learned potential OrbMol-v2. DFT relaxed the lowest one or few of each, and its own lowest is given. A lower form may exist.", "crystal": "The bulk crystal is Cu in the space group Fm-3m, relaxed in r²SCAN+rVV10, with a 22×22×22 mesh of k-points."}, "known_errors": ["This sort of step hasn't been checked against measurements on surfaces.", "A search with twice the effort and another seed led DFT to a form of one of the changed surfaces over 0.1 eV lower in 11 of 46 repeated cases (by up to 1.33 eV). Those repeats were made without any deeper search. On halides, slabs with 1.5 to 2.1 times the atoms changed 12 cases' energies by 0.076 eV on average (2.1% of their mean size), and by at most 0.22. VASP, on the same structures and where it found the same total moments, changed 26 cases' energies by 0.035 eV on average (1.3% of their mean size), and by at most 0.18. A finer k-mesh changed 24 cases' energies by 0.007 eV on average (0.2% of their mean size), and by at most 0.08.", "Molecules and crystals passed our check of the changes between like cases, against measured or tabulated enthalpies, which include the vibrations that these energies lack. r²SCAN+rVV10's mean errors, with their shares of the enthalpies' mean size, were 0.17 eV (5%) for 19 sublimations of halides, 0.10 eV (9%) for 13 gaseous dimers and adducts, 0.31 eV (33%) for 9 gas reactions that each exchange two to four F for Cl (half of it from InF₃ alone) and 0.33 eV (35%) for 4 reactions that form gaseous acetylacetonates. In the first two groups its values mostly lie above the enthalpies. On r²SCAN+rVV10's structures the four shares were 4, 8, 50 and 52% in HSE06-D3(BJ); 11, 10, 39 and 46% in rev-vdW-DF2; 43, 42, 41 and 53% in RPBE; 4, 5, 35 and 24% in ωB97M-V.", "Energies are electronic ones, extrapolated to no smearing, with no zero-point, thermal or entropy terms and no spin–orbit coupling. They hold for this slab and coverage, and the slab's size wasn't varied for this case.", "These are differences between minima. No barrier was calculated, nor any decomposition of the ligands, and each gas is the one written molecule, though some would condense or form larger ones."], "values": [{"quantity": "energy of the whole removal from this site", "definition": "[the starting surface] + 2 HCl + 2 N₂H₄ → [the surface without its Cu atom] + CuCl₂(N₂H₄)₂ + H₂", "eV": {"r²SCAN+rVV10": -2.17, "rev-vdW-DF2": -1.74, "RPBE": -1.35}, "agreement": "The 2 methods with dispersion agree on the sign, and span 0.43 eV, or 20% of r²SCAN+rVV10's value. RPBE, without dispersion, has the same sign as r²SCAN+rVV10."}, {"quantity": "energy of the whole removal from the bulk crystal", "definition": "[one Cu atom's share of the bulk crystal] + 2 HCl + 2 N₂H₄ → CuCl₂(N₂H₄)₂ + H₂", "eV": {"r²SCAN+rVV10": -1.2, "rev-vdW-DF2": -0.91, "RPBE": -0.63}, "agreement": "The 2 methods with dispersion agree on the sign, and span 0.29 eV, or 24% of r²SCAN+rVV10's value. RPBE, without dispersion, has the same sign as r²SCAN+rVV10."}], "notes": ["DFT gave no minimum for the Cu atom with 2 Cl and 2 N₂H₄ on it. As it relaxed the proposed forms, a ligand was no longer bonded to the reacting atom. So the values that need it aren't given."], "states": {"about": "All of these are r²SCAN+rVV10's, unless a key names another method. An atom's number is its place in the cell, and a bonded neighbour is any atom within about 1.3 times the sum of the covalent radii. Atoms' moments are Hirshfeld's. Where a molecule has no bound empty level, its LUMO is a state of its box. A d band's centre is taken from 10 eV below the Fermi level to 5 eV above. The dipole is the whole cell's, and is positive where its positive end is on top. Numbers differ from state to state. Positions are those of the reacting atom, its ligands and their bonded neighbours, or of the atoms around a vacancy, with the vacuum along +z.", "each": [{"state": "the starting surface", "formula": "Cu₇₆", "bonded_neighbours_Å": {"Cu76": "Cu64 2.35, Cu68 2.35, Cu63 2.36"}, "bonds_that_tie_it_to_the_surface_Å": {"Cu76": [2.35, 2.35, 2.36]}, "bader_charges_e": {"Cu76": 0.03}, "work_function_eV": 4.63, "d_band_centres_from_the_fermi_level_eV": {"Cu76": -1.97}, "dipole_e_Å": 0.21, "positions_Å": "Cu63 7.53 4.35 10.07; Cu64 10.09 4.35 10.07; Cu68 8.81 6.57 10.07; Cu76 8.82 5.09 11.90"}, {"state": "the surface with 2 Cl and 1 N₂H₄ on its Cu atom", "formula": "Cu₇₆N₂H₄Cl₂", "other_starts_relaxed_by_dft_lie_higher_by_eV": [0.0, 0.0, 0.0], "bonded_neighbours_Å": {"Cu76": "N79 2.17, Cl78 2.22, Cl77 2.27, Cu59 2.44, Cu54 2.48, Cu55 2.71"}, "bonds_that_tie_it_to_the_surface_Å": {"Cu76": [2.44, 2.48, 2.71]}, "ligands'_bonds_to_metal_atoms_Å": ["Cl: Cl77–Cu55 2.42, Cl77–Cu76 2.27", "Cl: Cl78–Cu58 2.34, Cl78–Cu76 2.22", "N₂H₄: N79–Cu76 2.17, N80–Cu60 2.14"], "rise_from_its_starting_place_Å": 0.16, "bader_charges_e": {"Cu76": 0.56, "Cl77": -0.6, "Cl78": -0.58, "N79": -0.72, "sum over the ligands": -1.05}, "work_function_eV": 4.11, "d_band_centres_from_the_fermi_level_eV": {"Cu76": -2.33}, "dipole_e_Å": 0.55}, {"state": "N₂H₄", "formula": "N₂H₄", "other_starts_relaxed_by_dft_lie_higher_by_eV": [0.12], "bader_charges_e": {"N1": -0.69}}, {"state": "the surface without its Cu atom", "formula": "Cu₇₅", "work_function_eV": 4.79, "dipole_e_Å": 0.0}, {"state": "CuCl₂(N₂H₄)₂", "formula": "CuN₄H₈Cl₂", "other_starts_relaxed_by_dft_lie_higher_by_eV": [0.02], "bonded_neighbours_Å": {"Cu1": "N4 1.98, N10 2.01, Cl2 2.23, Cl3 2.23"}, "bader_charges_e": {"Cu1": 0.97, "Cl2": -0.67, "Cl3": -0.67, "N4": -0.71, "N10": -0.72}, "moments_muB": {"molecule": 1.0, "Cu1": 0.55, "Cl2": 0.12, "Cl3": 0.11}, "homo_lumo_gap_eV": {"r²SCAN+rVV10": 1.52}, "positions_Å": "Cu1 8.90 8.77 7.93; Cl2 7.93 10.77 8.08; Cl3 10.16 6.99 8.38; N4 10.45 9.62 7.03; N5 11.35 10.25 7.98; H6 10.16 10.34 6.39; H7 11.00 8.94 6.52; H8 11.59 9.50 8.64; H9 10.76 10.89 8.50; N10 7.21 7.92 8.61; N11 7.00 6.54 8.26; H12 6.45 8.48 8.22; H13 7.22 8.08 9.62; H14 7.92 6.11 8.31; H15 6.41 6.11 8.96"}, {"state": "HCl", "formula": "HCl", "bonded_neighbours_Å": {"H1": "Cl2 1.28"}, "bader_charges_e": {"H1": 0.29, "Cl2": -0.29}}, {"state": "H₂", "formula": "H₂", "bonded_neighbours_Å": {"H1": "H2 0.74"}, "bader_charges_e": {"H1": 0.0, "H2": 0.0}}]}, "run_times": ["r²SCAN+rVV10 relaxation in our DFT code, with the learned potential PET-MAD choosing the steps, 7 runs (75 to 90 atoms): 190 to 1,328 s each on 16 vCPUs (AMD EPYC).", "r²SCAN+rVV10 single point in our DFT code, with a search for lower electronic states, 7 runs (75 to 90 atoms): 764 to 1,404 s each on 16 vCPUs (AMD EPYC, Intel Xeon).", "rev-vdW-DF2 single point in our DFT code, with a search for lower electronic states, 3 runs (75 to 84 atoms): 453 to 581 s each on 16 vCPUs (AMD EPYC, Intel Xeon).", "RPBE single point in our DFT code, with a search for lower electronic states, 3 runs (75 to 84 atoms): 317 to 542 s each on 16 vCPUs (AMD EPYC, Intel Xeon).", "search for low forms with the learned potential PET-MAD and D3(BJ), 5 runs (75 to 90 atoms): 956 to 3,159 s each on 16 vCPUs (AMD EPYC, Intel Xeon).", "anneals by molecular dynamics, and relaxations with a learned potential, and not DFT, 3 runs (75 to 90 atoms): 102 to 138 s each on one shared H100.", "search for a molecule's low forms with the learned potential OrbMol-v2, 4 runs (2 to 15 atoms): 9 to 84 s each on 8 vCPUs (AMD EPYC).", "r²SCAN+rVV10 relaxation of a molecule in our DFT code, with the learned potential OrbMol-v2 choosing the steps, 6 runs (2 to 15 atoms): 10 to 170 s each on 16 vCPUs (AMD EPYC, Intel Xeon).", "r²SCAN+rVV10 single point of a molecule in our DFT code, with a search for lower electronic states, 4 runs (2 to 6 atoms): 27 to 37 s each on 8 vCPUs (AMD EPYC).", "rev-vdW-DF2 single point of a molecule in our DFT code, with a search for lower electronic states, 3 runs (2 to 6 atoms): 16 to 45 s each on 8 vCPUs (AMD EPYC).", "RPBE single point of a molecule in our DFT code, with a search for lower electronic states, 3 runs (2 to 6 atoms): 8 to 24 s each on 8 vCPUs (AMD EPYC).", "r²SCAN+rVV10 single point of a molecule in our DFT code, with a search for lower electronic states, 2 runs (15 atoms): 85 to 101 s each on 16 vCPUs (AMD EPYC).", "rev-vdW-DF2 single point of a molecule in our DFT code, with a search for lower electronic states (15 atoms): 68 s on 16 vCPUs (AMD EPYC).", "RPBE single point of a molecule in our DFT code, with a search for lower electronic states (15 atoms): 29 s on 16 vCPUs (AMD EPYC).", "r²SCAN+rVV10 single point of the bulk crystal in our DFT code, with a search for lower electronic states (1 atoms): 5 s on 16 vCPUs (AMD EPYC).", "rev-vdW-DF2 single point of the bulk crystal in our DFT code, with a search for lower electronic states (1 atoms): 6 s on 16 vCPUs (AMD EPYC).", "RPBE single point of the bulk crystal in our DFT code, with a search for lower electronic states (1 atoms): 5 s on 16 vCPUs (AMD EPYC)."]}